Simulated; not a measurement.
{"formula": "AuGaSe2", "space_group": "P4_2/m", "property": "band gap", "method": {"name": "HSE06, without phonons or spin–orbit coupling, but for the values that name the coupling", "program": "dft", "known_error": "In our tests on 150 semiconductors to which it gave 1 to 4 eV, HSE06 missed the measured gap by 0.3 eV on average, and was up to about 1 eV too narrow in ionic ones."}, "notes": ["HSE06's band edges were sought on its k-mesh, at points where the ground state's bands lie at or near their edges, and where its own levels pointed to a narrower gap. So a place that symmetry doesn't fix is usually taken from those bands, and is only rough.", "The change that spin–orbit coupling makes to the gap is from HSE06 made self-consistent with it.", "In our tests on 16 gaps under 4 eV, HSE06 with the coupling was 0.2 eV narrower than measured on average, and it can be 1 eV narrower in an ionic crystal.", "Coordinates of k are in the reciprocal axes of the conventional cell."], "caution": "The crystal's structure or ground state is in some doubt; see the notes after the results.", "values": {"band_gap_eV": 2.8, "gap_type": "indirect", "valence_top_at": "R", "conduction_bottom_at": "Γ", "least_direct_gap_eV": 3.44, "least_direct_gap_at": "near k = (0.11, 0.18, 0.25)", "band_gap_with_spin_orbit_eV": 2.72, "least_direct_gap_with_spin_orbit_eV": 3.34}, "structure": {"cell": {"a": 5.976, "c": 6.378}, "sites": [["Au", "2c", 0, 0.5, 0], ["Ga", "2e", 0, 0, 0.25], ["Se", "4j", 0.252, 0.1824, 0]], "relaxed_in": "r²SCAN+rVV10", "starting_structure": "a calculated one from the Open Quantum Materials Database"}, "ground_state": {"method": "r²SCAN+rVV10", "program": "dft", "energy_above_hull_meV_per_atom": 81, "band_gap_eV": 2.15, "band_gap_with_spin_orbit_eV": 2.06, "magnetic_order": "none"}, "notes_on_the_results": {"notes": ["The remaining notes are on the crystal's structure and ground state.", "Learned potentials relaxed some other structures of this formula and put them higher, and DFT didn't calculate them, so one may still be lower."]}, "run_times": {"this_property": ["HSE06 single point with band energies, 2 runs (8 atoms): 17 s (3×3×3 k-mesh, bands at 2 k-points) and 20 s (54 k-points, bands at 4 k-points) on 16 vCPUs (AMD EPYC).", "HSE06+SOC single point with band energies (8 atoms, 3×3×3 k-mesh, bands at 2 k-points): 1.7 min on 16 vCPUs (AMD EPYC).", "Together these used 37 vCPU-minutes."]}}